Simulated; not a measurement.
{"formula": "Na3Ca3ReO8", "space_group": "R-3m", "property": "band gap", "method": {"name": "HSE06, without phonons or spin–orbit coupling, but for the values that name the coupling", "program": "dft", "known_error": "In our tests on 25 oxides of early transition metals to which it gave 2 to 4 eV, HSE06 missed the measured gap, mostly an edge of absorption, by 0.4 eV on average, and was usually too wide."}, "notes": ["The change that spin–orbit coupling makes to the gap is from HSE06 made self-consistent with it.", "Coordinates of k are in the reciprocal axes of the conventional cell."], "structure": {"cell": {"a": 6.684, "c": 16.302}, "sites": [["Na", "9d", 0.5, 0, 0.5], ["Ca", "9e", 0.5, 0, 0], ["Re", "3a", 0, 0, 0], ["O", "6c", 0, 0, 0.2606], ["O", "18h", 0.1343, 0.8657, 0.0656]], "relaxed_in": "r²SCAN", "starting_structure": "a calculated one from the Alexandria database"}, "values": {"band_gap_eV": 2.75, "gap_type": "indirect", "valence_top_at": "Γ", "conduction_bottom_at": "zone-boundary point k = (0, 0.5, 1)", "least_direct_gap_eV": 2.79, "least_direct_gap_at": "Γ", "band_gap_with_spin_orbit_eV": 2.62, "gap_type_with_spin_orbit": "direct, or nearly so", "least_direct_gap_with_spin_orbit_eV": 2.62}, "ground_state": {"method": "r²SCAN", "program": "dft", "energy_above_hull_meV_per_atom": 47, "band_gap_eV": 1.81, "band_gap_with_spin_orbit_eV": 1.69, "magnetic_order": "none"}, "run_times": {"this_property": ["HSE06 single point with band energies (15 atoms, 50 k-points, bands at 3 k-points): 36 s on 16 vCPUs (Intel Xeon).", "HSE06 single point (15 atoms, 16 k-points): 8 s on 16 vCPUs (Intel Xeon).", "HSE06+SOC single point (15 atoms, 16 k-points): 42 s on 16 vCPUs (Intel Xeon).", "Together these used 23 vCPU-minutes."]}}